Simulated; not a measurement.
{"series": "Wet etching of Si(GeH₃)(SiH₃)(OH)–GeH₃, with 3 further water molecules", "what_changes": "the etchant", "about": "These values are gathered from the members' own records, and the series may have further members that aren't given here. A pair of members is compared in the methods that have both. The methods disagree on it if two put it in opposite orders, each by more than any stated margin, and it's otherwise too close to tell if one is within that margin. Signs are counted likewise. A percentage is null where the mean size is within the margin. Agreement between methods doesn't show that they're right.", "quantities": [{"quantity": "the free-energy barrier at 25 °C, in kJ/mol, as the largest rise from the separate reactants, their complex or an intermediate", "methods_and_checks": ["Each cluster is a free molecule, whose name gives the bond that breaks after a dash, or as atoms 1 and 2 of its SMILES, and one step's rate isn't a film's etch rate. The functionals' values are def2-TZVPD single points by PySCF 2.15.1, in SMD water unless another continuum is named, on B3LYP-D4's structures, which a learned potential proposed, and with B3LYP-D4's vibrations. Any CCSD(T) is Psi4 1.11's DLPNO, with MP2's correction to the basis limit and ωB97M-V's solvation. The separate reactants are the cluster alone, and the etchant with its waters, each at 1 mol/L but for water, which is pure. Every method's barrier is along the path whose top is the lowest found by ωB97M-V, though it may start from a minimum beside that path, and every method's highest free energy is on that same path, which needn't be the lowest by the other methods. These calculations missed their check against measurements. ωB97M-V's barriers are 13 kJ/mol (17%) off on average for molecules in water, and order 49 of 53 clearly different pairs rightly, but its differences are about as far off as the measured ones are large. Against films' etch rates it's 27 kJ/mol (30%) off for Si, Ge and their compounds, and 44 (54%) too low for metals' oxides. It orders only 24 of 35 clear pairs of films rightly, and wrongly makes nitride faster than silica in dilute HF, and Ge slower than Si in H₂O₂.", {"for": ["OH⁻"], "about": "Water's own path also runs in such a bath, so a barrier above water's doesn't mean that this etchant slows the step."}, {"for": ["H₂O₂, as an oxidant", "HO₂⁻, as an oxidant", "peracetic acid, as an oxidant"], "about": "In our oxidations by peroxides, ωB97M-V is on average 14 kJ/mol (about 12% of the barrier) above CCSD(T) at 100 highest saddles whose O–O is over 1.7 Å, by up to 49, but on average level with it at 292 shorter ones. So a barrier with a long O–O is probably too high, and its choice between two mechanisms with unlike O–O lengths is unreliable."}, {"for": ["H₂O₂, as an oxidant", "HO₂⁻, as an oxidant", "peracetic acid, as an oxidant"], "about": "The products' complex is the lowest oxidised form that was found, which may lie further steps beyond the last saddle."}], "members": [{"member": "water", "note": "Direct.", "ωB97M-V": 89.9, "PBE0-D3(BJ)": 83.7, "r²SCAN-D4": 77.3, "LC-ωPBE-D3(BJ)": 99.9, "ωB97M-V in C-PCM": 96.9}, {"member": "OH⁻", "note": "Associative.", "ωB97M-V": 57.9, "PBE0-D3(BJ)": 65.5, "r²SCAN-D4": 60.9, "LC-ωPBE-D3(BJ)": 63.3, "ωB97M-V in C-PCM": 48.8}, {"member": "HF", "note": "Associative.", "ωB97M-V": 72.0, "PBE0-D3(BJ)": 77.7, "r²SCAN-D4": 72.6, "LC-ωPBE-D3(BJ)": 92.5}, {"member": "F⁻", "note": "Associative. Its record lists a doubt.", "ωB97M-V": 41.8, "PBE0-D3(BJ)": 50.1, "r²SCAN-D4": 41.8, "LC-ωPBE-D3(BJ)": 70.3, "ωB97M-V in C-PCM": 33.5}, {"member": "HF₂⁻", "note": "Associative.", "ωB97M-V": 66.2, "PBE0-D3(BJ)": 70.5, "r²SCAN-D4": 62.3, "LC-ωPBE-D3(BJ)": 91.6, "ωB97M-V in C-PCM": 59.6}, {"member": "H₂O₂, as an oxidant", "note": "Oxidation in several steps.", "ωB97M-V": 95.3, "PBE0-D3(BJ)": 83.5, "r²SCAN-D4": 61.2, "LC-ωPBE-D3(BJ)": 108.9, "ωB97M-V in C-PCM": 97.5}, {"member": "HO₂⁻, as an oxidant", "note": "Oxidation in several steps.", "ωB97M-V": 32.1, "PBE0-D3(BJ)": 42.8, "r²SCAN-D4": 38.3, "LC-ωPBE-D3(BJ)": 59.0, "ωB97M-V in C-PCM": 31.1}, {"member": "peracetic acid, as an oxidant", "note": "Oxidation in several steps. Its record lists a doubt.", "ωB97M-V": 87.5, "PBE0-D3(BJ)": 78.0, "LC-ωPBE-D3(BJ)": 106.7, "ωB97M-V in C-PCM": 93.2}]}, {"quantity": "the path's highest free energy above the separate reactants at 25 °C, in kJ/mol", "methods_and_checks": ["Each cluster is a free molecule, whose name gives the bond that breaks after a dash, or as atoms 1 and 2 of its SMILES, and one step's rate isn't a film's etch rate. The functionals' values are def2-TZVPD single points by PySCF 2.15.1, in SMD water unless another continuum is named, on B3LYP-D4's structures, which a learned potential proposed, and with B3LYP-D4's vibrations. Any CCSD(T) is Psi4 1.11's DLPNO, with MP2's correction to the basis limit and ωB97M-V's solvation. The separate reactants are the cluster alone, and the etchant with its waters, each at 1 mol/L but for water, which is pure. Every method's barrier is along the path whose top is the lowest found by ωB97M-V, though it may start from a minimum beside that path, and every method's highest free energy is on that same path, which needn't be the lowest by the other methods. These calculations missed their check against measurements. ωB97M-V's barriers are 13 kJ/mol (17%) off on average for molecules in water, and order 49 of 53 clearly different pairs rightly, but its differences are about as far off as the measured ones are large. Against films' etch rates it's 27 kJ/mol (30%) off for Si, Ge and their compounds, and 44 (54%) too low for metals' oxides. It orders only 24 of 35 clear pairs of films rightly, and wrongly makes nitride faster than silica in dilute HF, and Ge slower than Si in H₂O₂.", {"for": ["OH⁻"], "about": "Water's own path also runs in such a bath, so a barrier above water's doesn't mean that this etchant slows the step."}, {"for": ["H₂O₂, as an oxidant", "HO₂⁻, as an oxidant", "peracetic acid, as an oxidant"], "about": "In our oxidations by peroxides, ωB97M-V is on average 14 kJ/mol (about 12% of the barrier) above CCSD(T) at 100 highest saddles whose O–O is over 1.7 Å, by up to 49, but on average level with it at 292 shorter ones. So a barrier with a long O–O is probably too high, and its choice between two mechanisms with unlike O–O lengths is unreliable."}, {"for": ["H₂O₂, as an oxidant", "HO₂⁻, as an oxidant", "peracetic acid, as an oxidant"], "about": "The products' complex is the lowest oxidised form that was found, which may lie further steps beyond the last saddle."}], "members": [{"member": "water", "ωB97M-V": 89.9, "PBE0-D3(BJ)": 83.7, "r²SCAN-D4": 77.3, "LC-ωPBE-D3(BJ)": 99.9, "ωB97M-V in C-PCM": 96.9}, {"member": "OH⁻", "ωB97M-V": 42.7, "PBE0-D3(BJ)": 48.1, "r²SCAN-D4": 40.5, "LC-ωPBE-D3(BJ)": 52.0, "ωB97M-V in C-PCM": 31.8}, {"member": "HF", "ωB97M-V": 72.0, "PBE0-D3(BJ)": 77.7, "r²SCAN-D4": 72.6, "LC-ωPBE-D3(BJ)": 92.5}, {"member": "F⁻", "ωB97M-V": 41.8, "PBE0-D3(BJ)": 50.1, "r²SCAN-D4": 41.8, "LC-ωPBE-D3(BJ)": 70.3, "ωB97M-V in C-PCM": 33.5}, {"member": "HF₂⁻", "ωB97M-V": 66.2, "PBE0-D3(BJ)": 70.5, "r²SCAN-D4": 62.3, "LC-ωPBE-D3(BJ)": 91.6, "ωB97M-V in C-PCM": 59.6}, {"member": "H₂O₂, as an oxidant", "ωB97M-V": 95.3, "PBE0-D3(BJ)": 83.5, "r²SCAN-D4": 61.2, "LC-ωPBE-D3(BJ)": 108.9, "ωB97M-V in C-PCM": 97.5}, {"member": "HO₂⁻, as an oxidant", "ωB97M-V": 31.5, "PBE0-D3(BJ)": 37.7, "r²SCAN-D4": 30.2, "LC-ωPBE-D3(BJ)": 59.0, "ωB97M-V in C-PCM": 23.9}, {"member": "peracetic acid, as an oxidant", "ωB97M-V": 87.5, "PBE0-D3(BJ)": 78.0, "LC-ωPBE-D3(BJ)": 106.7, "ωB97M-V in C-PCM": 93.2}]}, {"quantity": "the free energy of the whole reaction with the neutral reagent, between separate molecules with no explicit water at 25 °C, in kJ/mol", "methods_and_checks": ["Each cluster is a free molecule, whose name gives the bond that breaks after a dash, or as atoms 1 and 2 of its SMILES, and one step's rate isn't a film's etch rate. The functionals' values are def2-TZVPD single points by PySCF 2.15.1, in SMD water unless another continuum is named, on B3LYP-D4's structures, which a learned potential proposed, and with B3LYP-D4's vibrations. Any CCSD(T) is Psi4 1.11's DLPNO, with MP2's correction to the basis limit and ωB97M-V's solvation. The separate reactants are the cluster alone, and the etchant with its waters, each at 1 mol/L but for water, which is pure.", "Against eight measured equilibria, ωB97M-V's net reactions are 28 kJ/mol (109%) too favourable for the four in which HF replaces a borate's OH, and 6 (47%) off on average for the rest.", {"for": ["HF"], "about": "Against the NBS tables (Wagman et al., J. Phys. Chem. Ref. Data 11, Suppl. 2, 1982), ωB97M-V in SMD hydrates a lone HF 14 kJ/mol (43%) too weakly, and a water 4 kJ/mol (16%) too strongly, which by itself makes the side with HF too high."}], "members": [{"member": "water", "ωB97M-V": -85.2, "PBE0-D3(BJ)": -67.0, "r²SCAN-D4": -79.9, "LC-ωPBE-D3(BJ)": -75.6, "CCSD(T)": -79.4, "ωB97M-V in C-PCM": -89.2}, {"member": "HF", "ωB97M-V": -119.0, "PBE0-D3(BJ)": -98.6, "r²SCAN-D4": -115.0, "LC-ωPBE-D3(BJ)": -107.9, "CCSD(T)": -112.5, "ωB97M-V in C-PCM": -119.4}, {"member": "H₂O₂, as an oxidant", "ωB97M-V": -444.9, "PBE0-D3(BJ)": -422.3, "r²SCAN-D4": -433.7, "LC-ωPBE-D3(BJ)": -438.1, "CCSD(T)": -450.2, "ωB97M-V in C-PCM": -442.2}, {"member": "peracetic acid, as an oxidant", "ωB97M-V": -448.2, "PBE0-D3(BJ)": -423.3, "r²SCAN-D4": -427.6, "LC-ωPBE-D3(BJ)": -442.5, "CCSD(T)": -450.9, "ωB97M-V in C-PCM": -443.6}], "agreement": {"margin": 4.0, "all methods": {"on_each_member's_sign": {"agree": 4, "disagree": 0}, "on_each_pair's_order": {"agree": 5, "disagree": 1}}, "PBE0-D3(BJ) against ωB97M-V": {"on_each_member's_sign": {"agree": 4, "disagree": 0}, "on_each_pair's_order": {"agree": 5, "disagree": 0, "too_close_to_tell": 1}, "mean_difference": 21.5, "mean_absolute_difference_as_percent_of_the_mean_size": 7.8, "mean_absolute_difference_in_changes_between_members_as_percent_of_their_mean_size": 1.6}, "r²SCAN-D4 against ωB97M-V": {"on_each_member's_sign": {"agree": 4, "disagree": 0}, "on_each_pair's_order": {"agree": 5, "disagree": 0, "too_close_to_tell": 1}, "mean_difference": 10.3, "mean_absolute_difference_as_percent_of_the_mean_size": 3.7, "mean_absolute_difference_in_changes_between_members_as_percent_of_their_mean_size": 3.9}, "LC-ωPBE-D3(BJ) against ωB97M-V": {"on_each_member's_sign": {"agree": 4, "disagree": 0}, "on_each_pair's_order": {"agree": 5, "disagree": 0, "too_close_to_tell": 1}, "mean_difference": 8.3, "mean_absolute_difference_as_percent_of_the_mean_size": 3.0, "mean_absolute_difference_in_changes_between_members_as_percent_of_their_mean_size": 1.3}, "CCSD(T) against ωB97M-V": {"on_each_member's_sign": {"agree": 4, "disagree": 0}, "on_each_pair's_order": {"agree": 5, "disagree": 0, "too_close_to_tell": 1}, "mean_difference": 1.07, "mean_absolute_difference_as_percent_of_the_mean_size": 1.8, "mean_absolute_difference_in_changes_between_members_as_percent_of_their_mean_size": 3.1}, "ωB97M-V in C-PCM against ωB97M-V": {"on_each_member's_sign": {"agree": 4, "disagree": 0}, "on_each_pair's_order": {"agree": 5, "disagree": 0, "too_close_to_tell": 1}, "mean_difference": 0.725, "mean_absolute_difference_as_percent_of_the_mean_size": 1.1, "mean_absolute_difference_in_changes_between_members_as_percent_of_their_mean_size": 2.0}}}]}